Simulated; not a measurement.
{"formula": "Ca2UMoO6", "space_group": "R3", "property": "refractive index and optical absorption", "method": {"name": "r²SCAN+U by independent particles, moved to HSE06's gap, without excitons, local fields, phonons or spin–orbit coupling", "program": "dft", "known_error": "We have no test on magnets, and in our tests on 54 other crystals with direct gaps over 1.2 eV, it missed the refractive index measured below the gap by 3% on average."}, "notes": ["In a magnet one shift for all transitions is crude, and those within an ion's own shell, which colour many such crystals, are missing. With uranium, spin–orbit coupling could lower the edge by anything from almost nothing to about 1.2 eV, and no value from this spectrum is corrected for that. If p, d or f levels of uranium form a band edge, spin–orbit coupling mixes them, which can brighten a weak or forbidden transition, though not one that parity forbids. r²SCAN+U misplaces the f levels of uranium, so the transitions from or to them are unreliable.", "Spin–orbit coupling, which is left out, splits a partly filled f shell, and may change the gap and this spectrum markedly.", "The onsets share the error of HSE06's gap. We have no test on such magnets, and in our tests on four magnetic dioxides of actinides HSE06 missed the measured gap by 0.3 eV on average.", "Coordinates of k are in the reciprocal axes of the conventional cell.", "The remaining notes are on the crystal's structure and ground state.", "The ground state's moments on uranium are the spins alone, without the orbital moments that spin–orbit coupling brings. The real moments on uranium, and their order, may be quite different, or they may vanish.", "The gap in r²SCAN+U may be too narrow, but a U on Mo or W can also open a gap in a crystal that is really a metal.", "r²SCAN+U can choose the wrong magnetic order, or give one to a crystal that really has none."], "caution": "Some of these results are doubtful; see the notes after them.", "structure": {"cell": {"a": 5.739, "c": 14.499}, "sites": [["Ca", "3a", 0, 0, 0], ["Ca", "3a", 0, 0, 0.4994], ["U", "3a", 0, 0, 0.7214], ["Mo", "3a", 0, 0, 0.2201], ["O", "9b", 0.07, 0.3528, 0.7955], ["O", "9b", 0.0675, 0.7178, 0.2949]], "relaxed_in": "r²SCAN+U (U = 1 eV on uranium and 2.7 eV on Mo)", "starting_structure": "a calculated one from the Alexandria database"}, "values": {"refractive_index_at_long_wavelengths": 2.18, "electronic_permittivity": 4.76, "refractive_index_at_589_nm": 2.33, "refractive_index_at_589_nm_by_polarisation": {"across c": 2.33, "along c": 2.32}, "birefringence_at_long_wavelengths": 0.006, "birefringence_at_589_nm": 0.004, "abbe_number": null, "onset_of_direct_absorption_at_1_per_μm_eV": 2.68, "onset_above_band_gap_eV": 0.12, "onset_of_direct_absorption_at_10_per_μm_eV": 2.85, "direct_absorption_at_589_nm_per_μm": 0, "efficiency_of_an_ideal_solar_cell_0.5_μm_thick_by_direct_absorption_percent": 8.4}, "ground_state": {"method": "r²SCAN+U", "program": "dft", "energy_above_hull_meV_per_atom": 23, "magnetic_order": "ferromagnetic"}, "notes_on_the_results": {"notes": ["Every transition is moved up by 0.21 eV, which makes the least direct gap 2.66 eV, as in HSE06. The band gap in HSE06 is 2.56 eV, and without phonons nothing is absorbed between the two.", "The transition across r²SCAN+U's least direct gap, at a point near k = (0.64, −0.33, 0.43), is weak: its Kane energy 2|p|²/m is 0.03 eV, as a mean over polarisations (0.04 across c and 0.03 along c). No transition at that point up to 3.0 eV higher has a mean Kane energy of 1 eV.", "The polarisations' onsets lie close together: their spread, from where one reaches 1 per μm to where all do, is 0.02 eV.", "Up to 10 eV, the mean ε₂, smoothed by 0.1 eV, has peaks of 3.7 at 3.1 eV, 4.0 at 5.4 eV and 6.2 at 8.1 eV.", "The mean index rises by 0.2086 from 656 to 486 nm, for an Abbe number of 6.4, which doesn't count, since the crystal absorbs at or near those wavelengths.", "Sunlight (AM1.5G) offers 5.5 mA/cm² above the band gap of 2.56 eV, of which a film 500 nm thick on a mirror, with no reflection at its front, absorbs 4.1 by direct transitions. With only the radiative loss of a perfect absorber with that gap, a film's efficiency would be 8.4%.", "HSE06 can hold up moments and open a false gap in a compound of a 4d or 5d metal that is really a metal, as many ruthenates and molybdates are.", "The remaining notes are on the crystal's structure and ground state.", "The crystal lies 23 meV per atom above another structure of this formula, one from our own calculations in space group P2_1/c."]}, "run_times": {"this_property": ["HSE06 single point with band energies, 2 runs (10 atoms, 4×4×4 k-mesh, bands at 3 k-points, spin-polarised): 69 to 73 s each on 16 vCPUs (Intel Xeon).", "PBEsol+U single point, 2 runs (10 atoms, 16 k-points, spin-polarised): 6 to 7 s each on 4 vCPUs (Intel Xeon).", "PBEsol+U search for the lowest filling of the orbitals (10 atoms, 16 k-points, spin-polarised, light settings): 6 s on 4 vCPUs (Intel Xeon).", "r²SCAN+U single point with independent-particle optics, 2 runs (10 atoms, 8×8×8 k-mesh, spin-polarised): 43 s (1 k-point for the optics, 42 empty bands) and 3.6 min (58 empty bands, k·p interpolation between the k-points) on 16 vCPUs (Intel Xeon).", "Together these used 1.8 vCPU-hours."]}}